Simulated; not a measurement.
{"what": "Modifying a surface, as before an etch: O replaced by 2 F, on bare tetragonal SrTiO₃(001), SrO-ended", "coverage": "1 exchange in the cell, which is 0.8 per nm², or 1/4 for each (1×1) cell of the unreconstructed face (a tetragonal cell, with twice the cubic one's area)", "series": "The coverage changes, through 1, 3, 6, 9 and 12 in the cell.", "method": "Plane-wave PAW DFT in our DFT code, with a smooth cutoff centred on 570 eV, a Γ-centred 2×2 mesh, a dipole correction, and Gaussian smearing of 0.02 eV, extrapolated to zero. Slabs and gases were relaxed in r²SCAN+rVV10. RPBE, rev-vdW-DF2 and HSE06 are single points on the r²SCAN+rVV10 structures and lattice, and of those only rev-vdW-DF2 has dispersion. The cell keeps the untreated lattice, so a modified layer can be strained. Energies have no zero-point, thermal or spin–orbit terms, and none is a barrier. Each slab's energy had a search for lower electronic states, spin-polarised ones included (a lighter one in HSE06). Each gas is the lowest of a few shapes, in each functional's own lowest spin, which needn't be the measured ground state.", "starting_surface": "Sr₂₄Ti₁₆O₅₆, over 121.1 Å². The slab was cut from the bulk crystal, with 5 planes, of which the lowest 2 are held. Its back is bare and relaxed. This slab is the plain cut of the crystal's low-temperature form, and leaves out any reconstruction of the real face.", "search": "Basin hopping with short anneals, on the learned potentials PET-MAD-XS and PET-MAD-S (1.6), which have no spin, tried 5,172 structures, with the added atoms on the surface, in its bonds and beneath it. The lowest structures with other added elements were also tried here, first on a learned potential. The surface's own atoms could move, but none was added or lost beyond the exchange, which fixes only the net composition. A structure didn't count if a molecule had come off, if two like added atoms had bonded, if one lay among the held atoms, or if it stood over 6 Å above the starting top. DFT calculated 11 of them and relaxed 5, with PET-MAD-S choosing the optimiser's steps. The lowest in this cell needn't be the real surface's form, nor one that it can reach.", "known_errors": "This surface's values haven't been checked against measurements. On elemental metals, r²SCAN+rVV10 overbound 14 measured adatoms by a mean 12% of their bonds (0.41 eV), and RPBE erred by 5%. Against nine measured enthalpies of reactions among main-group gases, the bare electronic energies were off by a mean 2% (0.16 eV) in r²SCAN+rVV10, 8% in RPBE, 5% in rev-vdW-DF2 and 2% in HSE06. Against four of tungsten's fluorides, which also lack spin–orbit coupling, r²SCAN+rVV10 overbound by a mean 7% (0.9 eV). Removal energies haven't been checked against measurements, and aren't etch rates. They can jump by several eV between coverages, with how well the hole heals. Of about 1,600 whose remaining atoms another calculation also reached, a fifth were over 10% lower with the rest in its lowest known form. RPBE's removal energies can be far below the others'. In one test each on Si, TiN and HfO₂, relaxing the slabs in RPBE at its own volume raised them by 1, 5 and 19% (up to 0.65 eV), which closed under a fifth of that difference. A second search, twice as hard and from another seed, ended over 0.05 eV a cell above or below the first in 3 of 78 plain overlayers, and in 33 of 76 rebuilt layers. Those 33 differed by a median 3% of the mean reaction energy (0.04 eV), and four by over 10%. On the same structures and one k-point, VASP differed from our DFT code by a mean 0.7% in both 173 reaction energies (0.01 eV) and 100 removal energies (0.03 eV).", "lowest_structure_in_r²SCAN+rVV10": "The added atoms lie on the surface, and break none of its back bonds.", "reaction_energies_eV (negative is downhill)": [{"reaction": "O(surface) + 2 HF(g) → 2 F(surface) + H₂O(g)", "mean_from_the_starting_surface": {"r²SCAN+rVV10": -2.74, "RPBE": -2.59, "rev-vdW-DF2": -2.58, "HSE06": -2.63}, "methods_on_its_sign": "they agree"}, {"reaction": "O(surface) + F₂(g) → 2 F(surface) + 1/2 O₂(g)", "mean_from_the_starting_surface": {"r²SCAN+rVV10": -5.88, "RPBE": -5.63, "rev-vdW-DF2": -5.57, "HSE06": -5.82}, "methods_on_its_sign": "they agree"}], "taking_off_an_atom": {"about": "The energy to take one atom of the surface into the gas, alone or with ligands from within 5 Å. PET-MAD-S ranked up to 12 unlike atoms that have enough within that reach, mostly with only their own and the nearest others, and DFT relaxed what the easiest of those left behind. That had no further search, so each value is an upper bound on its reaction's energy in this cell. A lone atom was taken from a modified site. Bonds and moves are net changes, since a like atom can drop into the hole. Only these products were tried.", "from_this_surface": [{"leaves_as": "SrF₂(g)", "its_unpaired_electrons_in_r²SCAN+rVV10": 0, "energy_eV": {"r²SCAN+rVV10": 5.83, "RPBE": 3.98, "rev-vdW-DF2": 5.23, "HSE06": 4.91}, "methods_on_the_sign": "they agree", "bonds_cut": {"Sr–O": 3, "Sr–F": 3, "Ti–F": 1}, "its_ligands": "It had 1 of its 2 ligands, and took 1 from other atoms.", "atoms_tried": 4, "largest_move_of_the_rest_Å": 0.42}]}, "the_modified_layer": {"about": "All in r²SCAN+rVV10, as means over each group. For the surface's own atoms, two numbers are the values before and after the modification. Bonds are judged by distance. A back bond joins two of the starting surface's atoms, other than H and terminal groups, and counts as broken once it's 25% longer or another atom has gone into it. ICOHP (more negative for a stronger covalent bond, and not a bond energy) and the bond order ICOBI come from our DFT code's own, still provisional projection, and compare only between bonds of the same elements. Bader's charges are left out where their basins are in doubt. Löwdin's depend on the projection, and show only trends.", "added_atoms": [{"atoms": "1 F, bonded to 2 Sr", "height_over_those_Å": 1.47, "Bader_charge_e": -0.86, "Löwdin_charge_e": -0.82, "F–Sr": {"length_Å": 2.375, "ICOHP_eV": -1.22, "ICOBI": 0.14}}, {"atoms": "1 F, bonded to 2 Sr and 1 Ti", "height_over_those_Å": 0.91, "Bader_charge_e": -0.85, "Löwdin_charge_e": -0.71, "F–Ti": {"length_Å": 2.206, "ICOHP_eV": -2.03, "ICOBI": 0.22}, "F–Sr": {"length_Å": 2.532, "ICOHP_eV": -0.74, "ICOBI": 0.08}}], "lowest_and_highest_added_atom_over_the_starting_top_Å": [0.1, 1.5], "mean_distance_to_the_nearest_like_added_atom_Å": {"F": 2.67}, "the_surface's_atoms": [{"atoms": "4 Sr, bonded to 1 F of the added atoms", "rise_Å": 0.12, "Bader_charge_e": [1.61, 1.64], "change_of_Löwdin_charge_e": 0.02, "back_bonds_an_atom": {"before": 6.8, "kept": 6.0, "lost_in_the_exchange": 0.8, "new": {"O": 0.2}}, "kept_back_bonds": {"to": "O", "length_Å": [2.667, 2.702], "ICOHP_eV": [-0.62, -0.6], "ICOBI": [0.087, 0.082]}}, {"atoms": "1 Ti, bonded to 1 F of the added atoms", "rise_Å": -0.14, "Bader_charge_e": [2.32, 2.31], "change_of_Löwdin_charge_e": 0.02, "back_bonds_an_atom": {"before": 6.0, "kept": 5.0, "lost_in_the_exchange": 1.0}, "kept_back_bonds": {"to": "O", "length_Å": [1.957, 1.91], "ICOHP_eV": [-4.44, -5.07], "ICOBI": [0.62, 0.75]}}], "broken_back_bonds_in_the_cell": 0}, "levels_eV": {"about": "The edges are the highest filled and lowest empty levels on the mesh, from the vacuum over the top face. The whole slab's are often states of its untreated back, so the upper half's take only levels with a third or more of their weight above about the starting slab's middle, and can jump by 1 eV or more as a level crosses that share. They are a thin slab's, which may be surface states, and aren't the bulk's ionisation energy or electron affinity.", "edges": {"r²SCAN+rVV10": {"before": {"whole_slab": [-4.13, -1.73], "upper_half": [-4.13, -1.73]}, "after": {"whole_slab": [-4.72, -2.33], "upper_half": [-4.72, -2.22]}}, "HSE06": {"before": {"whole_slab": [-4.77, -1.25], "upper_half": [-4.77, -1.25]}, "after": {"whole_slab": [-5.39, -1.87], "upper_half": [-5.39, -1.75]}}}, "rise_of_the_vacuum_level_over_the_held_atoms'_potential": {"r²SCAN+rVV10": 0.63, "RPBE": 0.61, "rev-vdW-DF2": 0.59, "HSE06": 0.66}}, "other_structures": {"others_that_r²SCAN+rVV10_relaxed_to_within_0.01_to_0.2_eV_a_cell": 2, "some_with_other_sites_or_bonds (which needn't be the next lowest)": [{"r²SCAN+rVV10_energy_above_this_one_eV_a_cell": 0.19, "added_atoms": "1 F bonded to 2 Sr; 1 F bonded to 4 Sr and 1 Ti. Broken bonds of the surface's own: 3. New ones: 1."}]}, "structure": {"about": "Relaxed in r²SCAN+rVV10, in Cartesian Å, and without its 40 deepest atoms.", "cell": [[11.005, 0.0, 0.0], [0.0, 11.005, 0.0], [0.0, 0.0, 27.0]], "added": ["F 9.67 9.75 11.33", "F 0.30 0.32 9.94"], "others": ["Sr 8.25 10.95 9.86", "Sr 10.85 8.31 9.86", "O 5.49 0.01 9.85", "O 2.81 8.20 9.85", "O 0.02 5.50 9.85", "O 8.22 2.78 9.85", "O 2.74 2.74 9.81", "O 5.51 5.51 9.80", "O 8.06 8.04 9.77", "Sr 0.03 2.82 9.66", "Sr 5.48 8.22 9.66", "Sr 2.80 0.05 9.64", "Sr 8.19 5.49 9.64", "Sr 2.76 5.52 9.64", "Sr 5.50 2.77 9.64", "O 9.57 9.74 8.11", "O 1.26 9.57 8.03", "Ti 2.72 8.26 7.97", "O 9.75 1.44 7.96", "Ti 10.99 5.54 7.95", "Ti 8.25 2.74 7.95", "Ti 5.52 11.00 7.95", "Ti 8.23 8.25 7.94", "Ti 2.75 2.77 7.89", "O 9.72 6.97 7.89", "O 6.96 1.29 7.89", "O 9.56 4.20 7.89", "O 4.04 9.71 7.89", "Ti 5.50 5.52 7.88", "O 6.79 9.55 7.88", "O 1.30 4.05 7.87", "O 4.21 1.45 7.87", "O 4.05 4.20 7.87", "O 1.46 6.79 7.87", "O 6.80 4.04 7.86", "O 4.20 6.96 7.85", "O 1.46 1.28 7.80", "Ti 0.01 0.02 7.77", "O 6.95 6.77 7.75", "O 10.96 10.94 5.96", "Sr 8.19 11.00 5.94", "Sr 0.00 8.19 5.93", "Sr 11.00 2.83 5.93", "Sr 5.49 8.26 5.93", "O 2.71 8.30 5.93", "O 8.28 2.73 5.92", "Sr 2.75 5.51 5.92", "O 8.30 8.31 5.92", "Sr 8.26 5.49 5.92", "Sr 5.51 2.76 5.92", "Sr 2.83 11.00 5.92", "O 5.51 11.00 5.91", "O 11.00 5.51 5.91", "O 2.75 2.76 5.90", "O 5.47 5.47 5.89"]}, "run_times": ["r²SCAN+rVV10 relaxation of the starting surface in our DFT code, with other functionals' single points (96 atoms): 449 s on 16 vCPUs (AMD EPYC).", "r²SCAN+rVV10 relaxations of a gas in our DFT code, with other functionals' single points, 5 runs (2 to 3 atoms): 143 to 1,851 s each on 8 vCPUs (AMD EPYC, Intel Xeon).", "relaxations with the treatment undone, on the learned potential PET-MAD-S (1.6): 177 s on 16 vCPUs (AMD EPYC).", "HSE06 single points in our DFT code, from r²SCAN+rVV10's states (96 atoms): 1,074 s on 32 vCPUs (Intel Xeon).", "basin hopping on the learned potentials PET-MAD-XS and PET-MAD-S (1.6), 2 runs (97 atoms): 1,302 to 1,346 s each on 16 vCPUs (AMD EPYC).", "r²SCAN+rVV10 relaxations of a coverage's candidates in our DFT code, with other functionals' single points (97 atoms): 1,352 s on 16 vCPUs (AMD EPYC).", "relaxations with a learned potential, and not DFT, 2 runs (97 atoms): 1 s each on one shared H100.", "r²SCAN+rVV10 relaxations of the surfaces that products leave behind, in our DFT code, with other functionals' single points (94 atoms): 816 s on 16 vCPUs (Intel Xeon).", "HSE06 single points in our DFT code, from r²SCAN+rVV10's states (97 atoms): 76 s on one H100."]}